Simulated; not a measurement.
{"formula": "Mn8Ga4CN3", "space_group": "P-3m1", "property": "magnetic moments under pressure", "method": {"name": "r²SCAN, from cells of slightly less and more volume with the shape and atoms relaxed, at 0 K", "program": "dft", "known_error": "In our tests of r²SCAN on three strongly magnetic metals, the net moment's fall with pressure was within 12% of the measured one in two of them, but three times too small in YFe₂, and in 29 crystals whose d ln m/d ln V was 1 or more, another meta-GGA found no magnetic order in half, and typically differed by a factor of two in the rest."}, "notes": ["r²SCAN can give V, Cr or Mn moments that are too large, or that the real metal lacks, and may then make it far too soft. In one test, on ten metals in which a third or more of the atoms were of those elements and had at least 1 μB, three bulk moduli were 24 to 43% below the measured ones, and the rest within 18%.", "The remaining notes are on the crystal's structure and ground state.", "r²SCAN can give a metal moments that are too large, or that the real one lacks, and can choose the wrong order.", "r²SCAN's large moments on Mn made several metals' volumes over 5% too large in our tests."], "caution": "Some of these results are doubtful; see the notes after them.", "values": {"log_moment_slope_with_log_volume": 1.31, "hydrostatic_bulk_modulus_GPa": 86.9}, "structure": {"cell": {"a": 2.915, "c": 25.641}, "sites": [["Mn", "2d", "1/3", "2/3", 0.043], ["Mn", "2d", "1/3", "2/3", 0.2024], ["Mn", "2d", "1/3", "2/3", 0.5446], ["Mn", "2d", "1/3", "2/3", 0.7083], ["Ga", "2d", "1/3", "2/3", 0.3736], ["Ga", "2d", "1/3", "2/3", 0.8785], ["C", "1a", 0, 0, 0], ["N", "1b", 0, 0, 0.5], ["N", "2c", 0, 0, 0.2472]], "relaxed_in": "r²SCAN", "starting_structure": "a calculated one, made by putting other elements into a structure from the Materials Project or the Crystallography Open Database and relaxing it with the learned potential PET-OMat"}, "ground_state": {"method": "r²SCAN", "program": "dft", "energy_above_hull_meV_per_atom": 46, "magnetic_order": "antiferromagnetic"}, "notes_on_the_results": {"notes": ["With 2% less and more volume (steps of 0.02 in ln V), and the shape and atoms relaxed, in the same magnetic order, the pressure changes by +2.08 and −1.39 GPa, which is a bulk modulus of 86.9 GPa. Each 1% of volume changes a by 0.36% and c by 0.28%.", "The integral of the spin density's size, which is 1.74 μB per atom, changes by −2.40% when squeezed and by +2.82% when stretched, so d ln m/d ln V is 1.31.", "Its elastic constants give a hydrostatic bulk modulus of 93.1 GPa instead, so the modulus and any slopes are rough.", "The remaining notes are on the crystal's structure and ground state.", "In its magnetic order, a distortion strains the crystal by up to 1.3% and shifts atoms by up to 0.09 Å, which is averaged out in the structure that is given."]}, "run_times": {"this_property": ["r²SCAN relaxation in a fixed cell, 9 runs (32 atoms, 289 k-points, spin-polarised): from 1.8 min to 4.2 min (both of those: 4 steps) on 16 vCPUs, summing to 25 min."]}}